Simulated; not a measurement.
{"formula": "C4H10CaN8O6", "space_group": "P-1", "property": "band gap", "method": {"name": "HSE06, without phonons or spin–orbit coupling, but for the values that name the coupling", "program": "dft", "known_error": "In our tests on 150 semiconductors to which it gave 1 to 4 eV, HSE06 missed the measured gap by 0.3 eV on average, and was up to about 1 eV too narrow in ionic ones."}, "notes": ["Coordinates of k are in the reciprocal axes of the conventional cell."], "structure": {"cell": {"a": 7.362, "b": 7.496, "c": 10.964, "alpha": 76.17, "beta": 88.31, "gamma": 62.94}, "sites": [["Ca", "2i", 0.2003, 0.2352, 0.4563], ["C", "2i", 0.0126, 0.6848, 0.0583], ["C", "2i", 0.1128, 0.261, 0.7578], ["C", "2i", 0.4119, 0.3981, 0.9189], ["C", "2i", 0.4233, 0.6656, 0.2517], ["O", "2i", 0.0035, 0.1214, 0.3504], ["O", "2i", 0.165, 0.5554, 0.5082], ["O", "2i", 0.223, 0.1681, 0.6816], ["O", "2i", 0.2924, 0.7569, 0.3205], ["O", "2i", 0.3807, 0.1319, 0.2775], ["O", "2i", 0.4273, 0.8445, 0.5144], ["N", "2i", 0.0437, 0.5479, 0.262], ["N", "2i", 0.1185, 0.5194, 0.1471], ["N", "2i", 0.1359, 0.1708, 0.8892], ["N", "2i", 0.269, 0.9346, 0.0614], ["N", "2i", 0.288, 0.9805, 0.9457], ["N", "2i", 0.3126, 0.5562, 0.8242], ["N", "2i", 0.4129, 0.5198, 0.7166], ["N", "2i", 0.4207, 0.7477, 0.1222], ["H", "2i", 0.0335, 0.7077, 0.959], ["H", "2i", 0.0896, 0.7784, 0.7227], ["H", "2i", 0.0995, 0.0061, 0.3178], ["H", "2i", 0.2088, 0.6274, 0.4352], ["H", "2i", 0.2478, 0.5428, 0.5816], ["H", "2i", 0.3221, 0.2529, 0.2057], ["H", "2i", 0.3719, 0.3803, 0.0149], ["H", "2i", 0.4054, 0.7543, 0.588], ["H", "2i", 0.3912, 0.8084, 0.4415], ["H", "2i", 0.4734, 0.9496, 0.7286]], "relaxed_in": "r²SCAN+rVV10", "starting_structure": "a measured one from the Crystallography Open Database"}, "values": {"band_gap_eV": 2.87, "gap_type": "indirect, but nearly direct", "valence_top_at": "zone-boundary point k = (0, 0.5, 0.5)", "conduction_bottom_at": "zone-boundary point k = (0.5, 0.5, 0.5)", "least_direct_gap_eV": 2.89, "least_direct_gap_at": "zone-boundary point k = (0, 0.5, 0)", "band_gap_with_spin_orbit_eV": 2.87}, "ground_state": {"method": "r²SCAN+rVV10", "program": "dft", "energy_above_hull_meV_per_atom": 247, "band_gap_eV": 1.96, "magnetic_order": "none"}, "notes_on_the_results": {"notes": ["Spin–orbit coupling doesn't change the gap in r²SCAN on this structure, and so is taken not to change HSE06's."]}, "run_times": {"this_property": ["HSE06 single point with band energies (58 atoms, 18 k-points, bands at 7 k-points): 37 s on 32 vCPUs (AMD EPYC).", "r²SCAN single point, 2 runs (58 atoms): 11 s (18 k-points) and 19 s (75 k-points) on 16 vCPUs (AMD EPYC).", "r²SCAN single point with band energies, 2 runs (58 atoms, 18 k-points): 13 s (bands at 31 k-points) and 56 s (bands at 88 k-points) on 16 vCPUs (AMD EPYC).", "r²SCAN+SOC single point with band energies (58 atoms, 18 k-points, with a search for the band edges over many further k-points): 88 s on 16 vCPUs (AMD EPYC).", "Together these used 70 vCPU-minutes.", "Of these, the runs added for a study of the band edges with spin–orbit coupling (methods run: r²SCAN, r²SCAN+SOC) used 50 vCPU-minutes.", "A calculation may also rest on runs that weren't added for it."]}}